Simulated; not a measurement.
{"formula": "CaSnI4", "space_group": "C2/m", "property": "phonon spectrum", "method": {"name": "harmonic phonons by finite displacements in r²SCAN+rVV10", "program": "The DFT code for the forces and phonopy 4.13 for the interpolation, with our own scripts for the force constants and sums", "known_error": "In our tests of r²SCAN on insulators without moments, the highest optical frequency at Γ, without any longitudinal shift, was typically 1.3% from the measured one (91 crystals) and the entropy at 298 K 1.2% (62), with nine in ten within about 6 and 4%, but one soft polar mode was 30% too low."}, "notes": ["The force constants are from frozen waves at 6 distinct wavevectors, on a superlattice that is at least 8 Å across.", "The LO–TO splitting is from Born charges and ε∞ found by perturbation theory with r²SCAN.", "The optical frequencies at Γ are without the shift of the longitudinal modes.", "The sums over the modes are given whether or not the crystal survives to each temperature, and leave out anharmonicity and thermal expansion.", "An instability between the calculated wavevectors could be missed, as could a weak one to a uniform strain.", "The Debye temperature is that of a Debye spectrum with the same mean frequency, and can lie far from the usual one, which rests on the sound waves.", "The dispersion's lines are in the reciprocal axes of the conventional cell, and run from Γ up to the wave that doubles the primitive cell. A point with * is interpolated, which is least sure for the lowest branches, and can make a real mode imaginary. At ζ = 0 the longitudinal modes have their shift for that direction. On a superlattice under 10 Å across, a low mode with * can be off by half or more, as one was in our test of HfVGe.", "Wavevectors q are in the reciprocal axes of the conventional cell.", "The values leave out spin–orbit coupling.", "The remaining notes are on the crystal's structure and ground state.", "The gap of a halide in r²SCAN+rVV10 is typically 25 to 35% too narrow, by our tests.", "With spin–orbit coupling a gap in r²SCAN+rVV10 is usually too narrow, so it needn't be nearer the real one than the gap without."], "caution": "Some of these results are doubtful; see the notes after them.", "structure": {"cell": {"a": 15.934, "b": 4.469, "c": 7.817, "beta": 119.06}, "sites": [["Ca", "2a", 0, 0, 0], ["Sn", "2d", 0, 0.5, 0.5], ["I", "4i", 0.1302, 0, 0.8022], ["I", "4i", 0.372, 0, 0.7097]], "relaxed_in": "r²SCAN+rVV10", "starting_structure": "a calculated one, made by putting other elements into a structure from the Materials Project or the Crystallography Open Database and relaxing it with the learned potential PET-OMat"}, "values": {"has_imaginary_modes": false, "highest_frequency_cm-1": 209, "optical_frequencies_at_gamma_cm-1": [34, 39, 57, 64, 70, 74, 79, 82, 87, 93, 95, 111, 161, 182, 195], "highest_longitudinal_frequency_at_gamma_cm-1": 209, "frequencies_at_zone_boundary_cm-1": {"q = (1, 0, 0)": [17, 18, 33, 41, 44, 62, 62, 67, 72, 76, 83, 88, 90, 91, 118, 161, 185, 203], "q = (1, 0, 1/2)": [18, 25, 27, 29, 46, 51, 54, 66, 72, 79, 87, 91, 93, 118, 126, 160, 184, 198], "q = (0, 0, 1/2)": [27, 32, 32, 35, 47, 51, 59, 67, 70, 76, 86, 88, 90, 108, 139, 161, 179, 209], "q = (1/2, 1/2, 0)": [29, 39, 48, 50, 57, 57, 66, 68, 72, 81, 84, 88, 88, 100, 120, 159, 175, 198], "q = (1/2, 1/2, 1/2)": [33, 38, 42, 43, 54, 61, 68, 70, 75, 81, 83, 89, 90, 92, 107, 159, 181, 200]}, "dispersion_cm-1": {"(ζ, 0, 0)": {"ζ = 0": [0, 0, 0, 34, 39, 57, 64, 70, 74, 79, 82, 89, 93, 95, 116, 161, 185, 201], "ζ = 1/4*": [7, 7, 12, 35, 40, 58, 64, 70, 74, 78, 83, 89, 93, 95, 116, 161, 185, 201], "ζ = 1/2*": [12, 13, 23, 38, 41, 60, 63, 69, 73, 77, 83, 89, 92, 92, 117, 161, 185, 202], "ζ = 3/4*": [16, 17, 30, 40, 43, 62, 62, 68, 72, 76, 83, 89, 90, 91, 117, 161, 185, 202], "ζ = 1": [17, 18, 33, 41, 44, 62, 62, 67, 72, 76, 83, 88, 90, 91, 118, 161, 185, 203]}, "(0, ζ, 0)": {"ζ = 0": [0, 0, 0, 34, 39, 64, 70, 74, 79, 82, 87, 93, 95, 100, 111, 182, 187, 195], "ζ = 1/4*": [24, 29, 39, 50, 59, 61, 67, 68, 71, 76, 85, 90, 92, 100, 116, 176, 179, 193], "ζ = 1/2*": [29, 39, 49, 50, 55, 57, 65, 69, 71, 82, 83, 88, 88, 100, 120, 159, 175, 198], "ζ = 3/4*": [31, 36, 39, 49, 57, 60, 68, 70, 71, 76, 85, 87, 94, 105, 105, 178, 181, 184], "ζ = 1": [17, 18, 33, 41, 44, 62, 62, 67, 72, 76, 83, 88, 90, 91, 118, 161, 185, 203]}, "(0, 0, ζ)": {"ζ = 0": [0, 0, 0, 34, 39, 57, 65, 70, 74, 79, 82, 93, 95, 97, 136, 161, 183, 209], "ζ = 1/8*": [9, 10, 16, 34, 39, 57, 62, 70, 73, 78, 83, 92, 95, 99, 137, 161, 182, 209], "ζ = 1/4*": [17, 19, 30, 34, 39, 58, 59, 70, 70, 78, 85, 90, 93, 103, 138, 161, 181, 209], "ζ = 3/8*": [24, 27, 33, 37, 41, 55, 58, 68, 70, 76, 86, 88, 91, 106, 139, 161, 179, 209], "ζ = 1/2": [27, 32, 32, 35, 47, 51, 59, 67, 70, 76, 86, 88, 90, 108, 139, 161, 179, 209]}}, "density_of_states": {"bin_width_cm-1": 20, "percent_of_modes": [1, 15, 16, 23, 21, 7, 1, 1, 7, 8, 1]}, "mean_frequency_cm-1": 87, "mean_frequency_by_element_cm-1": {"Ca": 162, "Sn": 80, "I": 70}, "debye_temperature_of_the_mean_frequency_K": 166, "widest_gap_cm-1": 20, "branch_groups": [{"branches": 15, "range_cm-1": [0, 139], "kinetic_energy_percent": {"I": 78, "Sn": 19}}, {"branches": 3, "range_cm-1": [159, 209], "kinetic_energy_percent": {"Ca": 84, "I": 12}}], "zero_point_energy_meV_per_atom": 16.1, "vibrational_free_energy_meV_per_atom": {"50 K": 14, "100 K": 4, "200 K": -31, "298 K": -78, "600 K": -267, "1000 K": -577}, "vibrational_entropy_J_per_K_mol_atoms": {"50 K": 12.1, "100 K": 25.2, "200 K": 41.1, "298 K": 50.7, "600 K": 68.0, "1000 K": 80.7}, "isochoric_heat_capacity_J_per_K_mol_atoms": {"50 K": 15.7, "100 K": 21.5, "200 K": 23.9, "298 K": 24.5, "600 K": 24.8, "1000 K": 24.9}, "isochoric_specific_heat_at_298_K_J_per_g_K": 0.22, "mean_on_site_force_constant_N_per_m": {"Ca": 68, "Sn": 54, "I": 43}, "rms_displacement_along_one_axis_at_298_K_Å": {"Ca": 0.152, "Sn": 0.156, "I": 0.153}, "rms_displacement_along_one_axis_at_0_K_Å": {"Ca": 0.059, "Sn": 0.049, "I": 0.048}, "rms_displacement_by_axis_at_298_K_Å": {"Ca": {"a": 0.168, "b": 0.133, "c": 0.141}, "Sn": {"a": 0.169, "b": 0.139, "c": 0.146}, "I": {"a": 0.152, "b": 0.149, "c": 0.16}}}, "ground_state": {"method": "r²SCAN+rVV10", "program": "dft", "energy_above_hull_meV_per_atom": 0, "magnetic_order": "none"}, "notes_on_the_results": {"notes": ["The zone's boundary is listed only where a wave doubles the cell. The softest mode there has 70% of its kinetic energy on I and 24% on Sn, and moves the atoms mostly along b. Sn moves furthest.", "The displacements are rough, since they rest on long waves that slide layers, chains or molecules past one another."]}, "run_times": {"this_property": ["r²SCAN+rVV10 single point, 17 runs (6 atoms, 72 k-points): 16 to 26 s each on 4 vCPUs (Intel Xeon), summing to 6.8 min.", "r²SCAN+rVV10 single point, 41 runs (12 atoms, 36 k-points): 10 to 38 s each on 16 vCPUs (Intel Xeon), summing to 11 min.", "r²SCAN DFPT permittivity and Born charges with their ground state (6 atoms, 60 k-points, further k-points of its own for the field's response): 11 s on 16 vCPUs (Intel Xeon).", "phonopy, phonon spectrum and thermal properties from given force constants (6 atoms): 2 s on 4 vCPUs (AMD EPYC).", "phonopy, phonon density of states from given force constants (6 atoms): 2 s on 4 vCPUs (AMD EPYC).", "phonopy, phonon dispersion from given force constants (6 atoms): 2 s on 4 vCPUs (AMD EPYC).", "Together these used 3.4 vCPU-hours."]}}